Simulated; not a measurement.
{"formula": "InAlS3", "space_group": "Cmc2_1", "property": "Seebeck coefficient against doping and temperature", "of": {"carriers": "holes"}, "method": {"name": "Boltzmann equation at a constant relaxation time, on r²SCAN's bands with spin–orbit coupling and without rVV10", "program": "The DFT code and BoltzTraP2 26.3.1", "known_error": "In our only tests with gaps over 1 eV in r²SCAN, on three oxides and TiCoSb, whose gaps reach 2.2 eV, it fell short of all 14 measured coefficients, typically by a third. Our checks add no k-points between the lines that a note describes, so a value can occasionally be off by several times what they show, above all where many bands cross near an edge, as in a supercell."}, "notes": ["Each mass is that of one parabolic band with as many holes and the same conductivity or Seebeck coefficient.", "The values without an axis are for grains of all orientations side by side.", "While one sign of carrier conducts, the coefficient depends on how the relaxation time changes with energy, and not on its length. The second set of values has scattering in proportion to the density of states, which in doped crystals missed measurements by more, nearly always falling short, and sometimes had the wrong sign.", "Doping only moves the Fermi level in the static crystal's bands, which is crude at 10²¹ per cm³. Phonon drag and polarons are left out, and whether the crystal can be so doped or so heated isn't calculated.", "The remaining notes are on the crystal's structure and ground state.", "The gap in r²SCAN+rVV10 is typically 20 to 30% too narrow, by our tests."], "caution": "Some of these results are doubtful; see the notes after them.", "structure": {"cell": {"a": 3.756, "b": 18.111, "c": 6.151}, "sites": [["In", "4a", 0, 0.1163, 0], ["Al", "4a", 0, 0.3294, 0.0484], ["S", "4a", 0, 0.1085, 0.3883], ["S", "4a", 0, 0.2328, 0.7684], ["S", "4a", 0, 0.4346, 0.2968]], "relaxed_in": "r²SCAN+rVV10", "starting_structure": "a calculated one from the Alexandria database"}, "values": {"net_doping_per_cm3": [1e+18, 1e+19, 1e+20, 1e+21], "seebeck_coefficient_microvolt_per_K": {"300 K": [594, 397, 212, 82], "600 K": [703, 505, 311, 137], "900 K": [756, 558, 360, 173]}, "seebeck_coefficient_with_scattering_by_density_of_states_microvolt_per_K": {"300 K": [528, 331, 147, 51], "600 K": [633, 435, 244, 96], "900 K": [696, 498, 303, 131]}, "seebeck_coefficient_by_axis_microvolt_per_K": {"a": {"300 K": [624, 427, 237, 88], "600 K": [721, 523, 326, 143], "900 K": [767, 569, 371, 179]}, "b": {"300 K": [579, 382, 198, 76], "600 K": [690, 492, 299, 132], "900 K": [746, 548, 352, 167]}, "c": {"300 K": [597, 401, 217, 87], "600 K": [708, 510, 316, 137], "900 K": [759, 560, 363, 173]}}, "conductivity_over_relaxation_time_1e18_per_ohm_m_s": {"300 K": [0.023, 0.23, 2.2, 20], "600 K": [0.021, 0.21, 2.1, 19], "900 K": [0.019, 0.19, 1.9, 18]}, "conductivity_over_relaxation_time_by_axis_1e18_per_ohm_m_s": {"a": {"300 K": [0.018, 0.18, 1.9, 21], "600 K": [0.02, 0.2, 2.0, 20], "900 K": [0.019, 0.19, 1.9, 19]}, "b": {"300 K": [0.039, 0.39, 3.6, 28], "600 K": [0.031, 0.31, 3.1, 27], "900 K": [0.028, 0.28, 2.7, 25]}, "c": {"300 K": [0.012, 0.12, 1.2, 12], "600 K": [0.012, 0.12, 1.1, 11], "900 K": [0.011, 0.11, 1.1, 10]}}, "fermi_level_below_the_valence_band_top_eV": {"300 K": [-0.11, -0.05, 0.02, 0.14], "600 K": [-0.29, -0.17, -0.04, 0.12], "900 K": [-0.48, -0.31, -0.12, 0.09]}, "conductivity_mass_in_electron_masses": {"300 K": [1.2, 1.2, 1.3, 1.4], "600 K": [1.4, 1.4, 1.4, 1.5], "900 K": [1.5, 1.5, 1.5, 1.6]}, "seebeck_mass_in_electron_masses": {"300 K": [2.2, 2.2, 2.3, 2.9], "600 K": [2.5, 2.5, 2.6, 2.7], "900 K": [2.5, 2.5, 2.5, 2.5]}, "highest_power_factor_over_relaxation_time_1e10_W_per_m_K2_s": {"300 K": 14, "600 K": 36, "900 K": 54}, "doping_at_that_power_factor_per_cm3": {"300 K": 7e+20, "600 K": 9e+20, "900 K": 1e+21}, "seebeck_coefficient_at_that_power_factor_microvolt_per_K": {"300 K": 103, "600 K": 147, "900 K": 173}, "gap_of_these_bands_eV": 2.44}, "ground_state": {"method": "r²SCAN+rVV10", "program": "dft", "energy_above_hull_meV_per_atom": 77, "magnetic_order": "none"}, "notes_on_the_results": {"notes": ["The bands have a gap of 2.44 eV, against a gap of 2.44 eV without spin–orbit coupling.", "Within 0.3 eV of their top, the valence bands have maxima at Γ (one valley), at Γ (one valley, 0.08 eV lower) and at the zone-boundary point k = (0, 0, 0.5) (one valley, in one spin–orbit branch, 0.25 eV lower). Here k is in the reciprocal axes of the conventional cell. Valleys with a barrier of under 15 meV between them count as one. Where the coupling parts the spins, a valley that is named for a point may lie beside it. Where two bands cross, the interpolation can make the crossing look like a valley.", "The sums count the calculated bands' states within 1.2 eV of the band edges, with BoltzTraP2's limit on the Fermi function's argument (fd._FD_XMAX) set to 60. For the second set, our script finds the mean squared velocity at each energy in bins of 0.005 meV, on up to eight randomly shifted k-meshes.", "BoltzTraP2 interpolated the bands from 481 k-points that symmetry leaves distinct, and misses further points near the edges by about 1 meV. The crystal's lattice planes lie up to 9.1 Å apart, so each k-point near a band edge was put on a line of 16 across the zone, at right angles to those planes. As a check, the sums were repeated with lines of half as many, and with a Fourier series that is smoother from one line to the next, each time with other random shifts. That changes the given tables of Seebeck coefficients and conductivities by 1% or less, with a coefficient's size taken as at least 86 μV/K and at most 500.", "The highest power factor is sought among the dopings of 10¹⁷ to 10²¹ per cm³ that give the coefficient the carriers' own sign, and leave the Fermi level within 0.5 eV of the gap. At 900 K it is still rising at one of those limits.", "The remaining notes are on the crystal's structure and ground state.", "Another structure of this formula, one from the Materials Project in space group P6_1, lies 73 meV per atom below the crystal."]}, "run_times": {"this_property": ["r²SCAN single point, 2 runs (10 atoms): 7 s (48 k-points) and 17 s (200 k-points) on 4 vCPUs (AMD EPYC).", "r²SCAN single point with band energies, 3 runs (10 atoms, 48 k-points): from 11 s (bands at 14 k-points) to 21 s (bands at 63 k-points) on 4 vCPUs (AMD EPYC), summing to 51 s.", "r²SCAN+SOC single point with band energies, 3 runs (10 atoms, 48 k-points): from 8 s (bands at 42 k-points) to 47 s (bands at 132 k-points) on 16 vCPUs, summing to 81 s.", "r²SCAN+SOC single point with band energies, 2 runs (10 atoms, 48 k-points, bands at 153 k-points): 3.6 to 5.2 min each on 4 vCPUs (Intel Xeon).", "BoltzTraP2, band interpolation and Boltzmann transport, 3 runs (10 atoms, 22 bands): from 28 s (481 irreducible k-points) to 30 s (315 irreducible k-points) on 4 vCPUs (AMD EPYC), summing to 86 s.", "BoltzTraP2, band interpolation and search for valleys (10 atoms, 22 bands, 181 irreducible k-points): 5 s on 4 vCPUs (AMD EPYC).", "Together these used 68 vCPU-minutes."]}}